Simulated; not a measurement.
{"formula": "BaLa5Zn6", "space_group": "Cmmm", "property": "orbital make-up of the electronic states", "method": {"name": "r²SCAN, with Löwdin's projections of the states", "program": "our DFT code", "known_error": "In our tests on 61 crystals, our DFT code and VASP agreed within 0.05 eV on a centre and 1 point on a share nine times in ten, but another choice of orbitals often changes a share by 10 to 60% of itself, and typically moves a centre by 0.1 eV, or by 0.3 for an early metal's d and 0.7 for a metal's p."}, "notes": ["Our DFT code projects the states on free atoms' orbitals, made orthogonal by Löwdin's method, and our own script averages over energy, so counts and shares are approximate.", "A shell's centre is the mean energy of the middle 80% of its filled states, over all its element's atoms, and its marks are the means around their 10% and 90% points. Its count includes its share of the bonds, so a formally empty shell has one too.", "In our tests against measurement (in arXiv:1505.05245 and arXiv:2007.11150), r²SCAN put the d states of Zn and Cd 1.6 to 3.2 eV too high.", "Energies are from the Fermi level, and states are counted down to −12 eV, or −17 for Ba 5p, La 5d and Zn 3d. A shell may have gaps between its marks, so its centre is a mean and needn't be a level. Weight in a distant band can pull a mark far out, and the centre too.", "Densities of states are of both spins, and are converged to about 5%, except beside narrow peaks and in dips. Those at the Fermi level are averaged over about 0.1 eV, so beside a steep edge they take in its tail.", "The rest of the states lies in shells that aren't named, such as most elements' outer s, or in no orbital, as between the atoms. Most metals' empty p shells aren't projected on, so their neighbours' counts and shares take in part of that weight.", "The empty d shell of Ba is projected on for the shares, and not for the counts.", "The d shells of Ba and La are wide enough to take in part of the neighbours' states, so their weight in the filled states and at the Fermi level can be too high.", "The f shell of La is empty in the free atom, so its count is mixed in from other states, and its weight in the filled states and at the Fermi level depends much on the projection.", "These states are calculated without spin–orbit coupling, which would split Ba 5p."], "caution": "The crystal's structure or ground state is in some doubt; see the notes after the results.", "values": {"filled_shells": {"Ba 5p": {"electrons_per_atom": 5.9, "centre_eV": -13.84, "lower_mark_eV": -13.9, "upper_mark_eV": -13.8}, "La 5d": {"electrons_per_atom": 2.7, "centre_eV": -1.57, "lower_mark_eV": -4.3, "upper_mark_eV": -0.2}, "La 4f": {"electrons_per_atom": 0.2, "centre_eV": -0.92, "lower_mark_eV": -3.8, "upper_mark_eV": -0.1}, "Zn 3d": {"electrons_per_atom": 9.9, "centre_eV": -7.2, "lower_mark_eV": -7.3, "upper_mark_eV": -7.1}}, "states_at_the_fermi_level_per_eV_per_atom": 0.88, "mean_states_per_eV_per_atom_in_ranges_from_the_fermi_level": {"−1.5 to 0 eV": 0.8, "−0.3 to 0 eV": 0.79, "0 to 0.3 eV": 1.01, "0 to 1.5 eV": 1.05}, "shares_at_the_fermi_level_percent": {"La 5d": 64, "Ba 5d": 9, "La 4f": 7, "Zn 3d": 1, "the rest": 19}, "states_at_the_fermi_level_per_eV_per_atom_of_its_element": {"Ba 5d": 0.97, "La 5d": 1.36, "La 4f": 0.14, "Zn 3d": 0.016}}, "structure": {"cell": {"a": 5.364, "b": 16.167, "c": 7.578}, "sites": [["Ba", "2a", 0, 0, 0], ["La", "2d", 0, 0, 0.5], ["La", "4i", 0, 0.336, 0], ["La", "4j", 0, 0.3347, 0.5], ["Zn", "4l", 0, 0.5, 0.2703], ["Zn", "8n", 0, 0.1751, 0.2538]], "relaxed_in": "r²SCAN", "starting_structure": "a guess, made by putting other elements into a known structure and scaling its cell"}, "ground_state": {"method": "r²SCAN", "program": "our DFT code", "energy_above_hull_meV_per_atom": 41, "magnetic_order": "ferromagnetic", "kind_of_order_is_decided_in_this_method": false}, "notes_on_the_results": {"notes": ["Within 1.5 eV of the Fermi level the density of states, per eV and atom and averaged over about 0.1 eV, is highest (1.95) at +1.35 eV. Within 1.5 eV of the Fermi level it is lowest (0.32) at +0.75 eV.", "The remaining notes are on the crystal's structure and ground state.", "The magnetic order is undecided, since the lowest states are too close to rank with confidence. DFT often gives a metal weak moments that the real one lacks, so this one's may not be real."]}, "run_times": {"this_property": ["Our DFT code, r²SCAN single point with density of states, 4 runs (12 atoms, 1,521-point k-mesh for the density of states, spin-polarised): from 5.0 min (847 k-points) to 6.2 min (245 k-points) on 16 vCPUs (AMD EPYC), summing to 22 min.", "Of these, the runs added for the analysis of the shells (methods run: r²SCAN) used 2.8 vCPU-hours.", "Of these, the runs added for the analysis of the Fermi level (methods run: r²SCAN) used 3.0 vCPU-hours.", "A calculation may also rest on runs that weren't added for it."]}}